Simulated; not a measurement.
{"formula": "BaDy2S4", "space_group": "Pnma", "property": "refractive index and optical absorption", "method": {"name": "r²SCAN+rVV10 by independent particles, moved to HSE06's gap, without excitons, local fields, phonons or spin–orbit coupling", "program": "our DFT code"}, "notes": ["The 4f electrons of Dy are held in the core, so every transition from or to them is missing, and the real crystal can absorb light below these onsets.", "The onsets share the error of HSE06's gap. In our tests on six semiconductors with 4f electrons in the core, HSE06's gap was narrower than the measured one, mostly an edge of absorption, by 0.35 eV on average and by up to 0.6.", "The remaining notes are on the crystal's structure and ground state.", "Dy is calculated as trivalent, with its 4f electrons held in the core, so their moment and levels are left out. Its PAW file is pslibrary's, regenerated with an added f projector that was set by agreement with VASP.", "The gap in r²SCAN+rVV10 is usually too narrow, but the 4f levels that are left out, above all Pr's and Tb's, can really lie inside a wide gap, and make the real one narrower still."], "values": {"refractive_index_at_long_wavelengths": 2.35, "electronic_permittivity": 5.52, "refractive_index_at_589_nm": 2.47, "refractive_index_at_589_nm_by_polarisation": {"along a": 2.43, "along b": 2.5, "along c": 2.48}, "birefringence_at_long_wavelengths": 0.049, "birefringence_at_589_nm": 0.062, "abbe_number": null, "onset_of_direct_absorption_at_1_per_μm_eV": 3.38, "onset_above_band_gap_eV": 0.8, "onset_of_direct_absorption_at_10_per_μm_eV": 4.0, "direct_absorption_at_589_nm_per_μm": 0, "efficiency_of_an_ideal_solar_cell_0.5_μm_thick_by_direct_absorption_percent": 2.4}, "structure": {"cell": {"a": 12.199, "b": 4.023, "c": 14.468}, "sites": [["Ba", "4c", 0.2427, 0.25, 0.1618], ["Dy", "4c", 0.0683, 0.25, 0.3919], ["Dy", "4c", 0.0784, 0.25, 0.8983], ["S", "4c", 0.0813, 0.25, 0.5776], ["S", "4c", 0.2922, 0.25, 0.8362], ["S", "4c", 0.3748, 0.25, 0.5231], ["S", "4c", 0.4783, 0.25, 0.2828]], "relaxed_in": "r²SCAN+rVV10", "starting_structure": "a calculated one from the Materials Project"}, "ground_state": {"method": "r²SCAN+rVV10", "program": "our DFT code", "energy_above_hull_meV_per_atom": 0, "magnetic_order_without_4f_moments": "none"}, "notes_on_the_results": {"notes": ["Every transition is moved up by 0.55 eV, which makes the least direct gap 2.58 eV, as in HSE06. That is also its band gap.", "The transition across r²SCAN+rVV10's least direct gap, at Γ, is forbidden or nearly so: its Kane energy 2|p|²/m is under 0.01 eV. The first transition at that point whose mean Kane energy is 1 eV or more lies 1.01 eV higher.", "Direct absorption that is under 1 per μm, but can still matter in a thick piece, begins at the least direct gap of 2.58 eV.", "Some polarisation reaches 1 per μm at 3.19 eV, and at 3.50 eV all of them do, a spread of 0.31 eV. By axis, it is first reached at 3.39 eV along a, 3.50 eV along b and 3.19 eV along c.", "Up to 10 eV, the mean ε₂, smoothed, has peaks of 8.1 at 4.8 eV and 8.2 at 7.1 eV.", "The mean index rises by 0.0997 from 656 to 486 nm, for an Abbe number of 14.7, which doesn't count, since the crystal absorbs at or near those wavelengths.", "Sunlight (AM1.5G) offers 5.3 mA/cm² above the band gap of 2.58 eV, of which a film 500 nm thick on a mirror, with no reflection at its front, absorbs 1.1. With only the radiative loss of a perfect absorber with that gap, a film's efficiency would be 2.4%."], "on_the_method": {"known_error": "We have no test with 4f electrons held in the core, and in our tests on 54 other crystals with direct gaps over 1.2 eV, it missed the refractive index measured below the gap by 3% on average."}}, "run_times": {"this_property": ["Our DFT code, HSE06 single point with band energies (28 atoms, 12 k-points, bands at 2 k-points): 4.2 min on 32 vCPUs (AMD EPYC).", "Our DFT code, r²SCAN+rVV10 single point with independent-particle optics, 2 runs (28 atoms, 24 k-points): 32 s (1 k-point for the optics, 109 empty bands) and 9.8 min (189 empty bands) on 16 vCPUs (AMD EPYC).", "Together these used 5.0 vCPU-hours."]}}